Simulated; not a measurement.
{"material": "AlN with Sc on 33.3% of the cation sites, as a (0001) film at +3% biaxial strain", "wanted": "its permittivity, stiffness and piezoelectric constants", "series": ["AlN with n Sc on cation sites, in a cell of 48 formula units, as a film at +3% strain: the number n changes", "AlN with 16 Sc on cation sites, in a cell of 48 formula units, as a film: the strain changes", "AlN with 16 X on cation sites, in a cell of 48 formula units, as a film at +3% strain: the element X changes"], "method": "Plane-wave PAW DFT in our DFT code, at 0 K, in a neutral periodic cell of 48 formula units, Al32Sc16N48, with a smooth cutoff centred at 570 eV (510 in HSE06). Structures were searched with the learned potential PET-MAD, and relaxed on the forces of r²SCAN+rVV10. The cations are in one fixed quasi-random arrangement. The film is a bulk cell with no surfaces, whose plane is held at this strain from the same composition's stress-free wurtzite phase (positive is tensile). Its height is free. Values in r²SCAN, PBEsol and LDA are each relaxed again in that functional, on its own lattice. Gaps are between the last filled and the first empty level on four k-points that include Γ, after a search for lower electronic states, and HSE06's are on the r²SCAN+rVV10 structures. Optical permittivities and Born charges are by perturbation theory, on k-points that our DFT code refines. The ions' harmonic response, the stiffness and the Berry phases are by finite differences on the k-point (¼, ¼, ¼).", "definitions": "Permittivities are relative and at fixed strain, stiffnesses are at fixed field, and piezoelectric constants are the proper ones. All are those of one domain, with no part from moving walls, hopping defects or a change of phase. Axis 3 is c, from a cation to the anion that it bonds along c, and the tensors are averaged about it. d33f = e33/C33 and e31f = e31 − e33·C13/C33 are a clamped film's, kt² = e33²/(e33² + ε₀·ε33·C33), and the sound speed is the longitudinal one at open circuit. Stiffnesses are the slopes of the stress in the strained state, and C13 is that of σ3. The effective polar frequency is that at which one vibration with all the Born charges' strength would give the ions' part of the permittivity. The shifts are means along axis 3, for a field or a strain along it, and linearity is tested only there. Coordinations are Hoppe's effective ones.", "known_errors": ["Mean errors of r²SCAN+rVV10 against measurements at room temperature, with marks that were set beforehand: undoped wurtzites' stiffness, 5% on 15 values (mark 10%); undoped wurtzites' piezoelectric constants, 17% on 6 values (mark 20%); undoped wurtzites' static permittivity, 8% on 5 values (mark 15%); AlScN's stiffness, 5% on 14 values (mark 10%) and 8% on 6 changes with doping (mark 50%); AlScN's piezoelectric constants e, 10% on 11 values (mark 20%) and 22% on 2 changes with doping (mark 50%); AlScN's piezoelectric constants d, 13% on 7 values (mark 30%); d33 in wurtzite alloys other than AlScN, 57% on 4 values (mark 30%), which misses; their gain in d33, 37% on 6 changes with doping (mark 50%); AlN alloys' coupling, 36% on 7 values (mark 30%) and 65% on 2 changes with doping (mark 50%), which misses; AlN alloys' sound speed, 6% on 5 values (mark 7%) and 20% on 3 changes with doping (mark 50%); AlN alloys' static permittivity, 19% on 8 values (mark 20%); wurtzites' optical permittivity, 12% on 11 values (mark 10%) and 37% on 5 changes with doping (mark 50%), which misses.", "For AlN and its alloys alone, the sizes were off by these amounts: static permittivity −35 to +15% (9 values); constants e −13 to +24% (14 values); constants d −22 to +28% (9 values); coupling −4 to +94% (7 values); stiffness −16 to +14% (19 values); optical permittivity −6 to −3% (3 values).", "Most alloys' measured values are films' or resonators', and laboratories differ by up to about half, so that error may not all be the method's. Strained films, GaN's piezoelectric constants and hosts other than AlN, GaN and ZnO weren't checked against measurements.", "Against denser k-meshes, in three alloys, the semilocal permittivities, stiffnesses and e33 moved by 0.2% at most, and the shears' e by under 2%.", "In 8 polar cells VASP, along our DFT code's patterns of shifts, differed on average by 12.6% in the ions' part of ε33, 1.2% in e33 and 0.3% in C33.", "In 12 nitride alloys, the standard deviation between two or three quasi-random arrangements was 0 to 8% in e33, 1 to 12% in d33f and 0 to 5% in ε33."], "doubts": ["Some of these results are doubtful; see the notes after them."], "phases": {"wurtzite": {"static_permittivity_33": {"r²SCAN+rVV10": 16.32, "r²SCAN": 16.09, "PBEsol": 18.51, "LDA": 18.62}, "static_permittivity_11": {"r²SCAN+rVV10": 9.89, "r²SCAN": 9.96, "PBEsol": 10.44, "LDA": 10.22}, "optical_permittivity_33": {"r²SCAN+rVV10": 5.37, "r²SCAN": 5.34, "PBEsol": 5.95, "LDA": 5.91}, "optical_permittivity_11": {"r²SCAN+rVV10": 5.05, "r²SCAN": 5.03, "PBEsol": 5.5, "LDA": 5.46}, "e33_C_per_m2": {"r²SCAN+rVV10": 3.72, "r²SCAN": 3.57, "PBEsol": 4.19, "LDA": 4.47}, "e31_C_per_m2": {"r²SCAN+rVV10": -0.72, "r²SCAN": -0.67, "PBEsol": -0.83, "LDA": -0.91}, "e15_C_per_m2": {"r²SCAN+rVV10": -0.06, "r²SCAN": -0.05, "PBEsol": -0.08, "LDA": -0.09}, "d33f_pm_per_V": {"r²SCAN+rVV10": 26.72, "r²SCAN": 24.74, "PBEsol": 38.61, "LDA": 42.5}, "e31f_C_per_m2": {"r²SCAN+rVV10": -4.23, "r²SCAN": -3.82, "PBEsol": -5.98, "LDA": -7.03}, "thickness_coupling_kt2_percent": {"r²SCAN+rVV10": 40.8, "r²SCAN": 38.2, "PBEsol": 49.7, "LDA": 53.5}, "C33_GPa": {"r²SCAN+rVV10": 139, "r²SCAN": 144, "PBEsol": 109, "LDA": 105}, "C11_GPa": {"r²SCAN+rVV10": 289, "r²SCAN": 286, "PBEsol": 278, "LDA": 294}, "C12_GPa": {"r²SCAN+rVV10": 136, "r²SCAN": 130, "PBEsol": 140, "LDA": 153}, "C13_GPa": {"r²SCAN+rVV10": 131, "r²SCAN": 127, "PBEsol": 133, "LDA": 144}, "C44_GPa": {"r²SCAN+rVV10": 127, "r²SCAN": 125, "PBEsol": 123, "LDA": 130}, "sound_speed_along_c_km_per_s": {"r²SCAN+rVV10": 8.39, "r²SCAN": 8.39, "PBEsol": 8.0, "LDA": 8.08}, "gap_eV": {"r²SCAN+rVV10": 2.87, "r²SCAN": 2.96, "PBEsol": 2.3, "LDA": 2.17, "HSE06": 3.73}, "lattice_constants_A": {"r²SCAN+rVV10": [3.359, 4.772], "r²SCAN": [3.361, 4.803], "PBEsol": [3.366, 4.715], "LDA": [3.343, 4.645]}, "what_explains_them_in_r²SCAN+rVV10": {"c_over_a": 1.42, "mean_u": 0.4168, "least_and_most_buckling_of_a_column_A": [0.18, 0.49], "volume_per_cation_site_A3": 23.32, "density_g_per_cm3": 3.346, "by_element": {"Al": {"coordination": 4.0, "bond_A": 1.926, "bader_charge_e": 2.49, "born_charge_11_33_e": [2.65, 2.87], "shift_against_N_pm_per_MV_per_cm": 0.38, "shift_against_N_pm_per_percent_of_strain": 1.7}, "Sc": {"coordination": 4.2, "bond_A": 2.109, "bader_charge_e": 1.9, "born_charge_11_33_e": [2.98, 3.38], "shift_against_N_pm_per_MV_per_cm": 0.59, "shift_against_N_pm_per_percent_of_strain": 2.27}, "N": {"coordination": 3.8, "bond_A": 1.968, "bader_charge_e": -2.29, "born_charge_11_33_e": [-2.76, -3.04]}}, "mean_stress_in_the_plane_GPa": 7.2, "effective_polar_frequency_11_33_per_cm": [586, 429], "ions'_part_of_the_permittivity_33": {"linear": 10.94, "between fields of ±1 MV/cm": 10.93}, "with_the_ions_clamped": {"e33_C_per_m2": -0.25, "C33_GPa": 328}, "ions'_part_of_e33_C_per_m2": {"linear": 3.98, "between strains of ±0.5%": 3.98}}}}, "changes": {"from": "AlN with Sc on 33.3% of the cation sites, as a (0001) film at 0% biaxial strain", "the wurtzite phase's static permittivity along c": {"r²SCAN+rVV10": 3.39, "r²SCAN": 3.2, "PBEsol": 4.6, "LDA": 4.85, "methods_agree_on_the_sign": "yes"}, "the wurtzite phase's e33, in C/m²": {"r²SCAN+rVV10": 1.2, "r²SCAN": 1.15, "PBEsol": 1.5, "LDA": 1.61, "methods_agree_on_the_sign": "yes"}, "the wurtzite phase's d33 with its plane clamped, in pm/V": {"r²SCAN+rVV10": 14.66, "r²SCAN": 13.39, "PBEsol": 24.06, "LDA": 27.15, "methods_agree_on_the_sign": "yes"}, "the wurtzite phase's thickness coupling kt², in %": {"r²SCAN+rVV10": 19.8, "r²SCAN": 18.8, "PBEsol": 25.6, "LDA": 27.0, "methods_agree_on_the_sign": "yes"}, "the wurtzite phase's C33, in GPa": {"r²SCAN+rVV10": -70, "r²SCAN": -69, "PBEsol": -76, "LDA": -82, "methods_agree_on_the_sign": "yes"}}, "r²SCAN+rVV10_structure_of_the_wurtzite_phase": {"cell_A": [[10.078, 0.0, 0.0], [0.0, 11.637, 0.0], [0.0, 0.0, 9.544]], "fractional_positions": {"Al": "0.9984 0.0106 0.0046; 0.1654 0.2429 0.0040; 0.9973 0.1605 0.2556; 0.9938 0.0075 0.5062; 0.1515 0.2542 0.5035; 0.9944 0.1708 0.7549; 0.1631 0.4125 0.7574; 0.9922 0.6715 0.2603; 0.1562 0.9247 0.2564; 0.9905 0.4948 0.5114; 0.9952 0.6691 0.7446; 0.1586 0.9224 0.7526; 0.3326 0.1683 0.2637; 0.5071 0.4068 0.2644; 0.5112 0.2466 0.5034; 0.3411 0.4952 0.0101; 0.5025 0.7466 0.0007; 0.5109 0.9193 0.2598; 0.5148 0.7498 0.5069; 0.5056 0.9109 0.7484; 0.8334 0.2452 0.0043; 0.6702 0.1601 0.2592; 0.6739 0.9982 0.5083; 0.8329 0.2492 0.5051; 0.6755 0.1652 0.7507; 0.8300 0.4123 0.7555; 0.6585 0.4962 0.0020; 0.8370 0.9206 0.2601; 0.6782 0.5020 0.5062; 0.8285 0.7508 0.5089; 0.6727 0.6667 0.7572; 0.8401 0.9228 0.7484", "Sc": "0.1589 0.4113 0.2342; 0.9962 0.4997 0.9809; 0.1616 0.7557 0.9948; 0.1573 0.7553 0.4900; 0.3339 0.9991 0.9969; 0.5013 0.2525 0.9948; 0.3361 0.9965 0.4864; 0.3280 0.1667 0.7310; 0.5049 0.4185 0.7328; 0.3383 0.6722 0.2405; 0.3288 0.4939 0.4825; 0.3341 0.6672 0.7398; 0.6707 0.9996 0.9907; 0.8307 0.4121 0.2414; 0.8349 0.7579 0.9887; 0.6708 0.6676 0.2405", "N": "0.9962 0.0027 0.2045; 0.1645 0.2305 0.2044; 0.9935 0.1676 0.4539; 0.1430 0.4119 0.4524; 0.9995 0.0085 0.7028; 0.1460 0.2570 0.7017; 0.9988 0.1722 0.9538; 0.1801 0.4079 0.9664; 0.9939 0.5174 0.1981; 0.1532 0.7599 0.2256; 0.9812 0.6573 0.4642; 0.1486 0.9300 0.4535; 0.9971 0.4976 0.7188; 0.1534 0.7591 0.7152; 0.9986 0.6688 0.9409; 0.1525 0.9301 0.9530; 0.3372 0.0009 0.2303; 0.5021 0.2437 0.2210; 0.3307 0.1826 0.4690; 0.5197 0.4101 0.4682; 0.3340 0.9843 0.7107; 0.5159 0.2410 0.7050; 0.3238 0.1707 0.9500; 0.4983 0.4261 0.9517; 0.3467 0.4882 0.2214; 0.5050 0.7664 0.1993; 0.3467 0.6762 0.4685; 0.5213 0.9099 0.4589; 0.3165 0.4921 0.7006; 0.5187 0.7505 0.7052; 0.3410 0.6586 0.9750; 0.5017 0.9016 0.9457; 0.6709 0.9998 0.2130; 0.8336 0.2333 0.2032; 0.6718 0.1617 0.4591; 0.8325 0.4126 0.4628; 0.6711 0.9999 0.7102; 0.8333 0.2502 0.7038; 0.6781 0.1714 0.9479; 0.8166 0.4069 0.9591; 0.6528 0.4906 0.2014; 0.8448 0.7631 0.2090; 0.6717 0.6649 0.4602; 0.8360 0.9174 0.4622; 0.6851 0.5091 0.7047; 0.8322 0.7551 0.7124; 0.6592 0.6583 0.9610; 0.8497 0.9298 0.9446"}}, "notes_on_the_results": {"doubts": ["The methods disagree widely on the wurtzite phase's d33 with its plane clamped, in pm/V: from 24.74 to 42.5."]}, "run_times": ["one phase's search with PET-MAD, and its r²SCAN+rVV10 relaxations in our DFT code (96 atoms): 167 s on 4 vCPUs (AMD EPYC).", "one phase's search with PET-MAD, and its r²SCAN+rVV10 relaxations in our DFT code (96 atoms): 138 s on 8 vCPUs (AMD EPYC).", "one phase's r²SCAN+rVV10 relaxations in our DFT code as a clamped film, with starts and steps from PET-MAD (96 atoms): 156 s on 4 vCPUs (AMD EPYC).", "r²SCAN+rVV10 relaxations and responses to fields and strains, for 1 phase, in our DFT code (96 atoms): 1,296 s on 8 vCPUs (AMD EPYC).", "the phases relaxed again in r²SCAN, in our DFT code, with steps from PET-MAD (96 atoms): 83 s on 4 vCPUs (AMD EPYC).", "r²SCAN relaxations and responses to fields and strains, for 1 phase, in our DFT code (96 atoms): 741 s on 8 vCPUs (AMD EPYC).", "the phases relaxed again in PBEsol, in our DFT code, with steps from PET-MAD (96 atoms): 72 s on 4 vCPUs (AMD EPYC).", "PBEsol relaxations and responses to fields and strains, for 1 phase, in our DFT code (96 atoms): 691 s on 8 vCPUs (AMD EPYC).", "the phases relaxed again in LDA, in our DFT code, with steps from PET-MAD (96 atoms): 79 s on 4 vCPUs (AMD EPYC).", "LDA relaxations and responses to fields and strains, for 1 phase, in our DFT code (96 atoms): 1,049 s on 8 vCPUs (AMD EPYC).", "HSE06 single points in our DFT code, with a search for lower electronic states (96 atoms): 15 s on one H200."]}